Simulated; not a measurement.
{"formula": "Sr2NbWN5", "space_group": "Cmc2_1", "property": "large polarons", "method": {"name": "r²SCAN, by Fröhlich's model and Feynman's solution of it, from the band masses, the Born charges and the vibrations at Γ", "program": "dft", "known_error": "In our tests on six simple semiconductors and halides, the electrons' coupling lay within 20% of the value that follows from measurements in five (listed by Devreese, arXiv:cond-mat/0004497) and was half of it in CuCl (whose measured phonon we took from memory), and holes, edges of d or f bands and compounds of Pb, Bi or Po weren't tested."}, "notes": ["Spin–orbit coupling is left out. Where an edge is made of the levels of W, other than s levels, it can change that carrier's mass severalfold, and the other values change with the mass.", "Masses are in electron masses, at the polar phonons' energy from each band edge, and α is the Fröhlich coupling. The model leaves out short-range forces, which can trap a carrier whatever its α.", "Here k is in the reciprocal vectors of the cell that is given.", "The remaining notes are on the crystal's structure and ground state.", "The gap in r²SCAN is typically 20 to 30% too narrow, by our tests."], "structure": {"cell": {"a": 3.335, "b": 14.776, "c": 11.016}, "sites": [["Sr", "4a", 0, 0.1086, 0], ["Sr", "4a", 0, 0.1392, 0.3519], ["Nb", "4a", 0, 0.219, 0.6348], ["W", "4a", 0, 0.4452, 0.234], ["N", "4a", 0, 0.0349, 0.6513], ["N", "4a", 0, 0.2889, 0.0277], ["N", "4a", 0, 0.3236, 0.2775], ["N", "4a", 0, 0.3397, 0.6684], ["N", "4a", 0, 0.4977, 0.8769]], "relaxed_in": "r²SCAN", "starting_structure": "a calculated one from the Alexandria database"}, "values": {"electron_frohlich_coupling": 2.53, "electron_polaron_binding_meV": 135, "electron_polaron_mass_m_e": 3.1, "hole_frohlich_coupling": 2.55, "hole_polaron_binding_meV": 136, "hole_polaron_mass_m_e": 3.2, "mean_longitudinal_polar_phonon_meV": 52}, "ground_state": {"method": "r²SCAN", "program": "dft", "energy_above_hull_meV_per_atom": 21, "magnetic_order": "none"}, "notes_on_the_results": {"notes": ["ε∞ is 6.23 and ε₀ is 23.2, and 1/ε∞ − 1/ε₀, as a mean over directions, is 0.113. The longitudinal polar modes that screen most lie between 15 and 107 meV. One mean stands for them only roughly.", "Electrons, at a point near k = (0.22, 0, 0): the conductivity mass is 1.8, and α uses ⟨√m⟩² = 1.7. Summed over the polar modes, α is 2.53, and with a mean phonon of 51 meV the length √(ħ/2mω) is 6.6 Å. The polaron is bound by 135 meV, and its mass is 3.1. By direction and band, the masses run from about 0.95 to 2.9 or more, so one mass stands for them only roughly. Another valley at the zone-boundary point k = (0.5, 0.5, 0), 0.09 eV further from the gap, is left out.", "Holes, at a point near k = (0.2, 1, 0): the conductivity mass is 1.9, and α uses ⟨√m⟩² = 1.7. Summed over the polar modes, α is 2.55, and with a mean phonon of 51 meV the length √(ħ/2mω) is 6.6 Å. The polaron is bound by 136 meV, and its mass is 3.2.", "Each band within 0.12 eV of an edge is calculated out to 0.4 Å⁻¹ from it, and interpolated smoothly between the calculated directions. The conductivity mass is from the carriers' mean squared speed in those bands, by Boltzmann's weights. Their kT is set to two fifths of the phonons' energy, so that a parabolic band's current would be carried at that energy.", "For the coupling and the range of masses, a band is taken as a parabola in each direction, which understates α and the polaron's mass where it flattens further out. Where it doesn't reach the phonons' energy, the parabola is fitted where it comes nearest to that, and is rough. In the coupling, a split-off band counts by its Boltzmann factor at 300 K, or is left out if it's over 0.04 eV away and flat in some direction. A polaron's mass is the conductivity mass times the factor that Feynman's whole solution gives for the ellipsoid that best fits its band."]}, "run_times": {"this_property": ["r²SCAN DFPT Γ-point phonons, permittivity and Born charges with their ground state (18 atoms, 81 k-points, further k-points of its own for the field's response): 2.2 min on 16 vCPUs (Intel Xeon).", "r²SCAN single point with band energies, 2 runs (18 atoms, 40 k-points): 29 s (bands at 98 k-points) and 34 s (bands at 99 k-points) on 16 vCPUs (Intel Xeon).", "r²SCAN single point with band energies, 4 runs (18 atoms, 40 k-points): from 22 s (bands at 16 k-points) to 41 s (bands at 24 k-points) on 4 vCPUs (Intel Xeon), summing to 2.0 min.", "Together these used 61 vCPU-minutes."]}}